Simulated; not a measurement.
{"title": "A matched pair for the selective deposition of HfO₂: HfCp₂Cl₂, with SiMe₃(NMe₂) as the inhibitor, on W(110) and on SiO₂", "precursor": "HfCp₂Cl₂ [dichlorobis(cyclopentadienyl)hafnium]", "inhibitor": "SiMe₃(NMe₂) [(dimethylamino)trimethylsilane]", "co-reactant": "H₂O [water]", "series": ["Selective deposition: each precursor, after SiMe₃(NMe₂) [(dimethylamino)trimethylsilane], on two surfaces. The first is bare W(110), and the second is amorphous SiO₂ with 4.1 OH per nm²", "Selective deposition: HfCp₂Cl₂ [dichlorobis(cyclopentadienyl)hafnium], after each inhibitor, on two surfaces. The first is bare W(110), and the second is amorphous SiO₂ with 4.1 OH per nm²"], "method": "Plane-wave PAW DFT, on periodic slabs. Learned potentials quenched any glass and proposed the poses and paths, and r²SCAN+rVV10 refined the lowest, so it gives the structures, bond lengths and charges. The other functionals' energies are single points on those structures, with hybrids only where the slab has a gap. A lower pose or path may exist, and only a few sorts of first reaction were searched. On a layer those were up to three sorts at what is left of the surface, and one attack on the inhibitor.", "known_errors": "Such calculations failed our test of whether they predict a measured selectivity. A kinetic rule, which we fixed beforehand, turned their energies into a call of growth on one surface, on the other, or with no selectivity. It was right for 22 of 50 published cases (44%), where always saying “no selectivity” is right for 25. Of the 25 selective cases it got 6 and had 3 backwards, and it called 9 of the other 25 selective. Where all the functionals agreed it was right for 19 of 38. On 24 further cases it got 11, as does that same guess. This tests the slabs, the energies and that rule together, and says nothing of any one energy's accuracy. The simpler comparisons of rates that are given here weren't tested themselves, and neither they nor the methods' agreement should be read as a forecast of whether or where a film grows. Each surface is one small, ideal patch, which is taken to stay as it is. A rate is that of the most reactive site that was found, however scarce, so a face with few such sites can seem as reactive as one with many. Steps, grain boundaries, dirt, later reactions, the precursor's decomposition in the gas and the growth of nuclei are left out, so a ratio of first steps' rates isn't a film's selectivity. This method's transition states missed our check against measurements: r²SCAN+rVV10 put 18 of 19, mostly of small molecules on silicon and metals, lower against the gas than experiments do, and was off by 0.38 eV on average (76% of their mean size, or 3.7 decades in a rate at 250 °C), and rev-vdW-DF2 by 0.30 eV (59%). A second check judged r²SCAN+rVV10's mean errors by pass marks that we fixed beforehand. Its measurements are mostly of small molecules, and its desorptions mostly of weakly bound ones, near 200 K. The 55 free-energy barriers to desorption from metals were 22% off, mostly too high, which passes, but is no better than guessing one value for all (rev-vdW-DF2 was 30% off, mostly too low, and misses). Without Au and Ag r²SCAN+rVV10's error is 32%, which would miss. The 31 on bare oxides and graphite were 18% off, which passes (rev-vdW-DF2 was 29% off, and misses). The 20 prefactors of desorption were 1.5 decades off, mostly too high, which only just passes, but is no better than guessing one value for all. The 16 free-energy barriers to a first reaction on metals were 26% off, mostly too low, which misses (rev-vdW-DF2 was 26% off, mostly too low, and misses). The 14 free-energy barriers to a layer's decomposition on metals were 51% off, mostly too high, which misses, and is no better than guessing one value for all (rev-vdW-DF2 was 50% off, and misses). The worst was four times too high, in a perfect layer that left its fragments no free site, and 3 more layers gave no value. The 10 chances that a precursor reacts at a collision were 4.2 decades off, too high in 8, which misses, and is no better than guessing one value for all (rev-vdW-DF2 was 4.0 decades off, too high in 8, and misses). About half of those references are our estimates from the dose that saturates a face, whereas the calculation is for its best site. The 12 chances that H₂ or CH₄ reacts at a collision with a metal were 1.6 decades off, too high in 12, which passes (rev-vdW-DF2 was 1.0 decades off, too high in 10, and passes). The 43 full layers' densities were 27% off, which misses. On metals the outcome was right for 42 of 43 molecules that react on heating, and 18 of 27 that leave whole, which misses. Another 5 of its slowest cases hadn't ended. No rate was checked for a precursor of Mo, Ru or Hf, on a native oxide, or for any precursor on a layer. The SiO₂ slab isn't in its lowest form. The values here count from the slab as it was prepared, unless they say otherwise.", "definitions": "Energies are electronic ones, in eV, with no zero-point term. A binding energy, a top and a reaction energy count from the surface and the molecule apart, and are negative where they lie lower. A reaction's top is its highest saddle, or what stands in for one, and its products may lie higher still. Its barrier is that top above the whole molecule's bound state, as it's given. No barrier was searched between that state and the gas or a path's start, so the desorption barrier is taken as the binding's size. A reaction's values are those of the site where its path was followed, and its product may lie lower at another. A table of the fastest reaction's rates takes each method's own fastest at each temperature. But on a layer each reaction's way in from the gas was followed too, and gives the top where it's the harder step. A layer's loss counts from the intact layer, with any co-reactant apart. It's that of one of the better-held molecules, so a weaker one may go sooner, and the last ones later. A method that has no value for it is given r²SCAN+rVV10's in the fates. Those and the uptakes are a freshly dosed layer's, before any co-reactant. A star marks what is bound to the surface, and ·H a molecule or ligand that has taken up a hydrogen.", "rates": {"about": "Rates are by transition-state theory, from each named method's energies on r²SCAN+rVV10's structures, with a value for each temperature. The spread is the range of the methods' logarithms. rev-vdW-DF2 and optB88-vdW are close kin, so their agreement shows little. Gases are ideal, with their translation, rigid rotation, symmetry number and spin. Calculated vibrations are r²SCAN+rVV10's harmonic ones, of the whole molecule and of the surface's light atoms that it engages. A small imaginary one counts as real, and any under 50 cm⁻¹ is raised to that. Estimated vibrations come from a rule of ours, which turns a gas's rigid motions into soft vibrations and is fitted to calculated ones, so their prefactors are only typical ones. On 919 calculated states, most of them outside that fit, it misses the free energy's thermal part by 12% on average (about 13-fold in a rate at 280 °C), and by far more with bulky ligands, so it's shifted to match a like calculated state where there is one. For a bulky precursor that is bonded or reacting on an insulator's layer, that shift instead comes from fits of ours to how tightly its structure is held, made on about 4,000 calculated states. With each face left out in turn, they miss those states' thermal part by 5% on average (about threefold in a rate at 250 °C). They're less sure in the most crowded states, and at a top that is no saddle. On a conductor's layer the same fits are used, and are less sure, since they were made on insulators. They're corrected there by half of their mean miss on the clean face, for that precursor or else for others. Every site is taken to cover 0.2 nm², to match the calculated one, to ignore its neighbours and to trap each molecule that strikes it while it's empty. Desorption follows from that by detailed balance. “At once” marks a constant over kT/h, about 10¹³ s⁻¹, where this theory fails and no spread is given. A reaction's rate is how fast an unreacted site is converted for good, if that were its only reaction. A product can fall back until its by-product leaves, or until a further step uses it up, which is assumed to take a second. Only the time that a site spends unreacted is counted, so a rate can exceed that step's. A reaction with no barrier, whose product lies below the bound molecule, is taken straight from the gas, with no wait as that molecule, so its rate is an upper limit. A layer's group that leaves as a molecule counts as lost only once it's in the gas. An H atom that splits off an arriving molecule on a metal is assumed not to return. The rate includes the wait for a molecule, so it can't exceed the collisions, and methods that all reach that limit may still differ on the barrier. Tunnelling, other conformers and a weakly bound molecule's free gliding are left out, so the spread isn't the whole error. These are single steps on an ideal face, and not rates of growth.", "celsius": [150, 250, 350], "pressures_Pa": {"precursor": 10, "inhibitor": 100, "co-reactant": 100}}, "surfaces": {"W(110)": {"is": "bare W(110)", "work_function_eV": {"r²SCAN+rVV10": 4.99}}, "SiO₂": {"is": "amorphous SiO₂ with 4.1 OH per nm²", "note": "This is one patch of 1.5 nm² of one glass, whose sites differ from each other and from other patches'. It has strained small rings, and hollows about 5 Å deep.", "its_form_here": "These are the values of another form of the surface, 0.02 eV below the prepared one in r²SCAN+rVV10, to which it relaxed once a molecule was taken off.", "slab's_band_edges_from_the_vacuum_eV": {"r²SCAN+rVV10": {"highest_filled": -7.93, "lowest_empty": -1.73}, "HSE06-D3(BJ)": {"highest_filled": -8.87, "lowest_empty": -1.55}}}}, "precursor_on_the_clean_surfaces": {"W(110)": {"cell": "1.13 nm², 64 atoms before the gas, 3×3 k-points and 510 eV", "doubts": ["Some of these results are doubtful; see the notes after them."], "whole_molecule": {"held_by": "4 bonds between its C and the face's W, 4 bonds between its Cl and the face's W, 3 bonds between its Hf and the face's W and 1 bond between its H and the face's W", "shortest_distances_Å": {"its C to the face's W": 2.22, "its Cl to the face's W": 2.51, "its Hf to the face's W": 3.09}, "its_most_stretched_bond": "Hf–C, by 23%", "bader_charge_of_the_bound_molecule_e": -1.36, "binding_energy_eV": {"r²SCAN+rVV10": -2.34, "rev-vdW-DF2": -1.89, "optB88-vdW": -1.59, "spread": "0.75 eV (32%)"}, "vibrations": "calculated", "desorption": {"log10_prefactor_per_second_at_250_C": 18.8, "log10_rate_constant_per_second": {"r²SCAN+rVV10": [-10.9, -5.2, -1.4], "rev-vdW-DF2": [-5.5, -0.9, 2.3], "optB88-vdW": [-2.0, 2.0, 4.7], "spread": [8.9, 7.2, 6.1]}}}, "fastest_reaction_by_r²SCAN+rVV10_at_250_C": {"equation": "HfCp₂Cl₂ → Hf(C₅H₅)₂Cl* + Cl*", "doubts": ["Some of these results are doubtful; see the notes after them."], "sort": "scission of its Hf–Cl bond", "bader_charge_of_the_gas's_atoms_at_its_end_e": -0.89, "reaction_energy_eV": {"r²SCAN+rVV10": -2.8, "rev-vdW-DF2": -2.36, "optB88-vdW": -2.14, "spread": "0.66 eV (24%)"}, "vibrations": "calculated", "notes_on_the_results": {"doubts": ["No barrier was found on the path to its product, so its rate is an upper limit.", "Its reaction energy is that of a lower form of the product, to which no way was calculated."]}}, "other_reactions": [{"equation": "HfCp₂Cl₂ → HfC₁₀H₈Cl* + H* + H* + Cl*, in which further bonds part too", "doubts": ["Some of these results are doubtful; see the notes after them."], "r²SCAN+rVV10": {"reaction_energy_eV": -6.07}, "notes_on_the_results": {"doubts": ["One of its bonds parts where no saddle was located, so its saddle is that of another stage.", "Its saddle is very loose, or another motion's.", "Bonds other than its own changed too, and the energies include that.", "Its reaction energy is that of a lower form of the product, to which no way was calculated."]}}], "notes_on_the_results": {"doubts": ["The bound molecule has a bond far longer than in the gas (Hf–C, by 23%), so it's only loosely called whole."]}}, "SiO₂": {"cell": "1.45 nm², 101 atoms before the gas, 1×1 k-points and 540 eV", "whole_molecule": {"held_by": "1 hydrogen bond between its Cl and the face's H", "shortest_distances_Å": {"its Cl to the face's H": 2.09}, "bader_charge_of_the_bound_molecule_e": 0.07, "binding_energy_eV": {"r²SCAN+rVV10": -1.31, "rev-vdW-DF2": -1.22, "optB88-vdW": -1.56, "HSE06-D3(BJ)": -1.51, "ωB97M-V": -1.39, "spread": "0.34 eV (26%)"}, "vibrations": "calculated", "desorption": {"log10_prefactor_per_second_at_250_C": 18.4, "log10_rate_constant_per_second": {"r²SCAN+rVV10": [4.0, 6.7, 8.6], "rev-vdW-DF2": [5.1, 7.6, 9.3], "optB88-vdW": [1.0, 4.3, 6.6], "HSE06-D3(BJ)": [1.6, 4.8, 7.0], "ωB97M-V": [3.0, 6.0, 7.9], "spread": [4.1, 3.3, 2.7]}}}, "fastest_reaction_by_r²SCAN+rVV10_at_250_C": {"equation": "O–H* + HfCp₂Cl₂ → O–Hf(C₅H₅)₂Cl* + HCl", "sort": "exchange of its Cl with the face's O–H", "lengths_at_its_top_Å": {"O–H, parting": 1.08, "H–Cl, forming": 1.72, "Hf–O, forming": 2.19}, "reaction_energy_with_the_by_product_in_the_gas_eV": {"r²SCAN+rVV10": -0.23, "rev-vdW-DF2": -0.16, "optB88-vdW": -0.34, "HSE06-D3(BJ)": -0.26, "ωB97M-V": -0.26, "spread": "0.18 eV (78%)"}, "desorption_barrier_of_the_by_product_eV": {"r²SCAN+rVV10": 0.3, "rev-vdW-DF2": 0.26, "optB88-vdW": 0.33, "HSE06-D3(BJ)": 0.27, "ωB97M-V": 0.26, "spread": "0.07 eV (23%)"}, "vibrations": "calculated", "log10_prefactor_per_second_at_250_C": 11.3, "notes_on_the_results": {"doubts": ["A path with a saddle 0.41 eV lower was passed over, for its poorer product or its other stages."]}}, "other_reactions": [{"equation": "O–H* + HfCp₂Cl₂ → O–Hf(C₅H₅)Cl₂* + CpH", "r²SCAN+rVV10": {"reaction_energy_with_the_by_product_in_the_gas_eV": -0.76}, "notes_on_the_results": {"doubts": ["A neighbouring proton served, and at the path's end its group hasn't got the reacting group's own in return."]}}]}}, "inhibitor_on_the_clean_surfaces": {"W(110)": {"cell": "1.13 nm², 64 atoms before the gas, 3×3 k-points and 510 eV", "whole_molecule": {"held_by": "1 bond between its N and the face's W", "shortest_distances_Å": {"its N to the face's W": 2.41}, "its_most_stretched_bond": "Si–N, by 6%", "bader_charge_of_the_bound_molecule_e": -0.08, "binding_energy_eV": {"r²SCAN+rVV10": -1.38, "rev-vdW-DF2": -1.11, "optB88-vdW": -1.14, "spread": "0.27 eV (20%)"}, "vibrations": "calculated", "desorption": {"log10_prefactor_per_second_at_250_C": 19.1, "log10_rate_constant_per_second": {"r²SCAN+rVV10": [3.1, 6.2, 8.3], "rev-vdW-DF2": [6.4, 8.8, 10.5], "optB88-vdW": [6.1, 8.6, 10.2], "spread": [3.3, 2.6, 2.2]}}}, "fastest_reaction_by_r²SCAN+rVV10_at_250_C": {"equation": "SiMe₃(NMe₂) → C₅H₁₄NSi* + H*, by C–H scission", "doubts": ["Some of these results are doubtful; see the notes after them."], "sort": "scission of one of its C–H bonds", "lengths_at_its_top_Å": {"C–H, parting": 1.39}, "bader_charge_of_the_gas's_atoms_at_its_end_e": -1.13, "reaction_energy_eV": {"r²SCAN+rVV10": -2.61, "rev-vdW-DF2": -2.16, "optB88-vdW": -2.03, "spread": "0.58 eV (22%)"}, "vibrations": "calculated", "log10_prefactor_per_second_at_250_C": 12.1, "notes_on_the_results": {"doubts": ["Its reaction energy is that of a lower form of the product, to which no way was calculated."]}}, "other_reactions": [{"equation": "SiMe₃(NMe₂) → SiMe₃* + NMe₂*", "doubts": ["Some of these results are doubtful; see the notes after them."], "r²SCAN+rVV10": {"reaction_energy_eV": -2.57}, "notes_on_the_results": {"doubts": ["No path was found.", "On its path the molecule comes near its periodic image, so the values include that contact."]}}]}, "SiO₂": {"cell": "1.45 nm², 101 atoms before the gas, 1×1 k-points and 540 eV", "whole_molecule": {"held_by": "1 hydrogen bond between its N and the face's H", "shortest_distances_Å": {"its N to the face's H": 1.61}, "its_most_stretched_bond": "Si–N, by 3%", "bader_charge_of_the_bound_molecule_e": 0.12, "binding_energy_eV": {"r²SCAN+rVV10": -1.08, "rev-vdW-DF2": -1.06, "optB88-vdW": -1.3, "HSE06-D3(BJ)": -1.18, "ωB97M-V": -1.06, "spread": "0.24 eV (22%)"}, "vibrations": "calculated", "desorption": {"log10_prefactor_per_second_at_250_C": 18.4, "log10_rate_constant_per_second": {"r²SCAN+rVV10": [6.5, 8.8, 10.3], "rev-vdW-DF2": [6.8, 9.0, 10.5], "optB88-vdW": [4.0, 6.7, 8.6], "HSE06-D3(BJ)": [5.4, 7.9, 9.6], "ωB97M-V": [6.9, 9.1, 10.6], "spread": [2.9, 2.4, 2.0]}}}, "fastest_reaction_by_r²SCAN+rVV10_at_250_C": {"equation": "O–H* + SiMe₃(NMe₂) → O–SiMe₃* + HNMe₂", "doubts": ["Some of these results are doubtful; see the notes after them."], "sort": "exchange of its NMe₂ with the face's O–H", "lengths_at_its_top_Å": {"O–H, parting": 2.16, "H–N, forming": 1.02, "Si–O, forming": 1.93}, "reaction_energy_with_the_by_product_in_the_gas_eV": {"r²SCAN+rVV10": -0.99, "rev-vdW-DF2": -0.92, "optB88-vdW": -1.02, "HSE06-D3(BJ)": -1.01, "ωB97M-V": -1.0, "spread": "0.10 eV (10%)"}, "desorption_barrier_of_the_by_product_eV": {"r²SCAN+rVV10": 0.51, "rev-vdW-DF2": 0.47, "optB88-vdW": 0.66, "HSE06-D3(BJ)": 0.54, "ωB97M-V": 0.54, "spread": "0.19 eV (37%)"}, "vibrations": "calculated", "log10_prefactor_per_second_at_250_C": 12.1, "notes_on_the_results": {"doubts": ["An approximate top stands in for its transition state, so its rate is rough.", "Its top is a saddle that a separate search of ours found, and wasn't converged again here."]}}}}, "inhibitor_layers": {"W(110)": {"form": "a layer of SiC₅H₁₄N from SiMe₃(NMe₂), held by C–W and N–W bonds (SiMe₃(NMe₂) → SiC₅H₁₄N* + ½ H₂)", "molecules_in_the_cell": 3, "molecules_per_nm2": 2.0, "height_Å": 5.4, "bonds_to_the_face": {"Si–W": {"for_each_molecule": 0.3, "mean_Å": 3.18}, "C–W": {"for_each_molecule": 2.3, "mean_Å": 2.36}, "N–W": {"for_each_molecule": 1.0, "mean_Å": 2.4}}, "share_of_the_face_hidden_from_above": 0.84, "widest_opening_from_above_Å": 1.4, "widest_opening_with_one_missing_Å": 7.0, "energy_of_adding_the_first_eV": {"r²SCAN+rVV10": -1.63, "rev-vdW-DF2": -1.39, "optB88-vdW": -1.34, "spread": "0.29 eV (18%)"}, "loss_by_heat": {"equation": "C₅H₁₄NSi* → CH₂* + C₄H₁₂NSi*", "doubts": ["Only the scission of one of each molecule's Si–C bonds was searched. Its other bonds may part far sooner.", "Some of these results are doubtful; see the notes after them."], "reaction_energy_eV": {"r²SCAN+rVV10": -0.3, "rev-vdW-DF2": -0.24, "optB88-vdW": -0.12, "spread": "0.18 eV (60%)"}, "vibrations": "calculated and estimated", "log10_rate_of_crossing_its_top_per_molecule_per_second": {"r²SCAN+rVV10": [10.7, 11.0, 11.3], "rev-vdW-DF2": [10.5, 10.9, 11.1], "optB88-vdW": [9.7, 10.2, 10.6], "spread": [1.0, 0.8, 0.7]}, "notes_on_the_results": {"doubts": ["By r²SCAN+rVV10 at 250 °C its product mostly falls back, so its rate of crossing is an upper limit on its decomposing by this path.", "In C₅H₁₄NSi* → CH₂* + C₄H₁₂NSi* nothing was followed to the gas. Its products lie where the path ended, which may be far above their lowest places. So the molecule may decompose nearly as fast as it crosses that top."]}}, "loss_by_H₂O": {"equation": "C₅H₁₄NSi* + H₂O → SiMe₃(NMe₂) + OH*", "doubts": ["Some of these results are doubtful; see the notes after them."], "reaction_energy_with_the_by_product_in_the_gas_eV": {"r²SCAN+rVV10": 0.43, "rev-vdW-DF2": 0.32, "optB88-vdW": 0.3, "spread": "0.13 eV (30%)"}, "the_same_with_the_product_settled_to_a_lower_form_which_the_rates_do_not_use_eV": {"r²SCAN+rVV10": 0.1, "rev-vdW-DF2": 0.02, "optB88-vdW": 0.02, "spread": "0.08 eV (80%)"}, "vibrations": "calculated", "log10_rate_per_molecule_per_second": {"r²SCAN+rVV10": [-1.4, -0.8, -0.4], "rev-vdW-DF2": [-1.6, -1.0, -0.5], "optB88-vdW": [-0.6, -0.1, 0.2], "spread": [1.0, 0.9, 0.7]}, "notes_on_the_results": {"doubts": ["The layer is crowded, in that its weakest molecule gains 0.3 eV less than a lone one in r²SCAN+rVV10. Any one molecule's loss can relieve that, so a fast loss may only thin the layer."]}}}, "SiO₂": {"form": "a layer of SiC₃H₉ from SiMe₃(NMe₂), held by Si–O bonds, in place of some of the face's H (SiMe₃(NMe₂) + H* → SiC₃H₉* + C₂H₇N)", "molecules_in_the_cell": 4, "molecules_per_nm2": 2.8, "height_Å": 3.1, "bonds_to_the_face": {"Si–O": {"for_each_molecule": 1.0, "mean_Å": 1.67}}, "share_of_the_face_hidden_from_above": 0.79, "widest_opening_from_above_Å": 3.2, "widest_opening_with_one_missing_Å": 5.1, "face's_protons_left_in_the_cell": {"O–H": 2}, "energy_of_adding_the_first_eV": {"r²SCAN+rVV10": -1.06, "rev-vdW-DF2": -0.97, "optB88-vdW": -1.11, "HSE06-D3(BJ)": -1.12, "ωB97M-V": -1.06, "spread": "0.15 eV (14%)"}, "loss_by_heat": {"equation": "C₃H₉OSi* + H* → C₃H₁₀OSi", "doubts": ["Some of these results are doubtful; see the notes after them."], "reaction_energy_with_the_by_product_in_the_gas_eV": {"r²SCAN+rVV10": 2.16, "rev-vdW-DF2": 1.95, "optB88-vdW": 2.21, "HSE06-D3(BJ)": 2.31, "ωB97M-V": 2.17, "spread": "0.36 eV (17%)"}, "vibrations": "calculated and estimated", "log10_rate_per_molecule_per_second": {"r²SCAN+rVV10": [-5.6, -1.4, 1.1], "rev-vdW-DF2": [-3.7, -0.4, 1.9], "optB88-vdW": [-6.0, -1.5, 1.2], "HSE06-D3(BJ)": [-7.2, -2.5, 0.2], "ωB97M-V": [-5.7, -1.7, 0.8], "spread": [3.5, 2.1, 1.7]}, "notes_on_the_results": {"doubts": ["Its top has no imaginary vibration among the atoms that were moved, so it's very flat, or needs more of the face to move.", "A path with a saddle 0.28 eV lower was passed over, for its poorer product or its other stages.", "The step C₃H₉OSi* + H* → C₃H₁₀OSi uses up a cell's 2 remaining acidic H, so by itself it can take at most 2 of its 4 molecules, and only thins the layer.", "The layer is crowded, in that its weakest molecule gains 0.4 eV less than a lone one in r²SCAN+rVV10. Any one molecule's loss can relieve that, so a fast loss may only thin the layer."]}}, "loss_by_H₂O": {"equation": "C₃H₉Si* + H₂O → C₃H₁₀OSi + H*", "doubts": ["Some of these results are doubtful; see the notes after them."], "reaction_energy_with_the_by_product_in_the_gas_eV": {"rev-vdW-DF2": 0.29, "optB88-vdW": 0.51, "HSE06-D3(BJ)": 0.46, "ωB97M-V": 0.45}, "vibrations": "calculated", "log10_rate_per_molecule_per_second": {"rev-vdW-DF2": [-12.5, -9.8], "HSE06-D3(BJ)": [-14.0, -11.0, -9.0], "ωB97M-V": [-13.4, -10.5, -8.6]}, "notes_on_the_results": {"doubts": ["The layer is crowded, in that its weakest molecule gains 0.4 eV less than a lone one in r²SCAN+rVV10. Any one molecule's loss can relieve that, so a fast loss may only thin the layer."]}}}}, "precursor_on_a_full_layer": {"W(110)": {"note": "These take the layer as given, though r²SCAN+rVV10 doesn't show it to stay at 150 or 250 or 350 °C.", "cell": "1.48 nm², with 147 atoms in the slab and its layer, 2×2 k-points and a cutoff of 510 eV", "whole_molecule": {"held_by": "no bond or hydrogen bond, going by distances", "shortest_distances_Å": {"its Cl to an inhibitor's H": 2.83}, "height_of_its_Hf_above_the_undisturbed_layer's_highest_heavy_atom_Å": 2.2, "bader_charge_of_the_bound_molecule_e": -0.02, "binding_energy_eV": {"r²SCAN+rVV10": -0.56, "rev-vdW-DF2": -0.5, "optB88-vdW": -0.76, "spread": "0.26 eV (46%)"}, "vibrations": "estimated", "desorption": {"log10_rate_constant_per_second": {"r²SCAN+rVV10": [12.3, "at once", "at once"], "rev-vdW-DF2": ["at once", "at once", "at once"], "optB88-vdW": [9.9, 11.4, 12.4]}}}, "other_reactions": [{"equation": "HfCp₂Cl₂ → Hf(C₅H₅)₂Cl* + Cl*", "doubts": ["Some of these results are doubtful; see the notes after them."], "r²SCAN+rVV10": {"reaction_energy_eV": -0.13}, "notes_on_the_results": {"doubts": ["At 250 °C its product mostly falls back.", "Its product has a HfC₁₀H₁₀Cl with no bond to the face or the layer. Whether that would stay wasn't calculated.", "The search moved inhibitors by up to 2.6 Å across the face, and the energies include that. No barrier to those moves was calculated, so the layer may block more than this shows.", "The single point of the reaction's top lies 0.15 eV below the run that made its structure, so the two are probably in different electronic states."]}}, {"equation": "[C₅H₁₄NSi]* + HfCp₂Cl₂ → Cl* + [C₅H₁₄NSi]Hf(C₅H₅)₂Cl*, where the inhibitor's group is in square brackets", "r²SCAN+rVV10": {"reaction_energy_eV": 0.21}, "notes_on_the_results": {"doubts": ["At 250 °C its product mostly falls back."]}}]}, "SiO₂": {"note": "These take the layer as given, though r²SCAN+rVV10 doesn't show it to stay at 350 °C.", "cell": "1.45 nm², with 149 atoms in the slab and its layer, 1×1 k-points and a cutoff of 540 eV", "whole_molecule": {"held_by": "no bond or hydrogen bond, going by distances", "shortest_distances_Å": {"its Cl to an inhibitor's H": 2.82}, "height_of_its_Hf_above_the_undisturbed_layer's_highest_heavy_atom_Å": 2.1, "bader_charge_of_the_bound_molecule_e": 0.01, "binding_energy_eV": {"r²SCAN+rVV10": -0.63, "rev-vdW-DF2": -0.55, "optB88-vdW": -0.85, "HSE06-D3(BJ)": -0.73, "ωB97M-V": -0.76, "spread": "0.30 eV (48%)"}, "vibrations": "estimated", "desorption": {"log10_prefactor_per_second_at_250_C": 17.6, "log10_rate_constant_per_second": {"r²SCAN+rVV10": [11.5, 12.7, "at once"], "rev-vdW-DF2": [12.4, "at once", "at once"], "optB88-vdW": [8.9, 10.6, 11.7], "HSE06-D3(BJ)": [10.3, 11.7, 12.7], "ωB97M-V": [9.9, 11.4, 12.4], "spread": [3.5, null, null]}}}, "fastest_reaction_by_r²SCAN+rVV10_at_250_C": {"equation": "O–[C₃H₉Si]* + HfCp₂Cl₂ → O–Hf(C₅H₅)₂Cl* + [C₃H₉Si]Cl, where the inhibitor's group is in square brackets", "doubts": ["Its way in between the inhibitors wasn't followed all the way from the gas, and may have a higher point."], "sort": "an attack across the Si–O bond that anchors the inhibitor", "lengths_at_its_top_Å": {"Si–O, parting": 2.28, "Si–Cl, forming": 2.54, "Hf–O, forming": 2.29}, "reaction_energy_with_the_by_product_in_the_gas_eV": {"r²SCAN+rVV10": 0.32, "rev-vdW-DF2": 0.44, "optB88-vdW": 0.34, "HSE06-D3(BJ)": 0.35, "ωB97M-V": 0.21, "spread": "0.23 eV (72%)"}, "desorption_barrier_of_the_by_product_eV": "The products lie under 0.1 eV higher apart than where the path ended, which may be a strained state.", "vibrations": "estimated", "log10_prefactor_per_second_at_250_C": 10.9}, "other_reactions": [{"equation": "O–H* + HfCp₂Cl₂ → O–Hf(C₅H₅)₂Cl* + HCl", "doubts": ["Its way in between the inhibitors wasn't followed all the way from the gas, and may have a higher point."], "r²SCAN+rVV10": {"reaction_energy_with_the_by_product_in_the_gas_eV": 2.18}}, {"equation": "O–H* + HfCp₂Cl₂ → O–Hf(C₅H₅)Cl₂* + CpH", "doubts": ["Its way in between the inhibitors wasn't followed all the way from the gas, and may have a higher point."], "r²SCAN+rVV10": {"reaction_energy_with_the_by_product_in_the_gas_eV": 0.85}}]}}, "precursor_on_a_layer_with_one_molecule_missing": {"W(110)": {"note": "These take the layer as given, though r²SCAN+rVV10 doesn't show it to stay at 150 or 250 or 350 °C.", "cell": "1.48 nm², with 126 atoms in the slab and its layer, 2×2 k-points and a cutoff of 510 eV", "not_searched": ["No further reaction was searched, since in the learned potential the precursor reacts freely with the face itself."], "whole_molecule": {"held_by": "bonding of its Cl to the face's W and bonding of its Hf to the face's W", "shortest_distances_Å": {"its Cl to the face's W": 2.52}, "height_of_its_Hf_above_the_undisturbed_layer's_highest_heavy_atom_Å": -1.6, "bader_charge_of_the_bound_molecule_e": -0.51, "binding_energy_eV": {"r²SCAN+rVV10": -1.88, "rev-vdW-DF2": -1.59, "optB88-vdW": -1.7, "spread": "0.29 eV (15%)"}, "vibrations": "estimated", "desorption": {"log10_prefactor_per_second_at_250_C": 18.9, "log10_rate_constant_per_second": {"r²SCAN+rVV10": [-3.1, 1.2, 4.0], "rev-vdW-DF2": [0.4, 3.9, 6.3], "optB88-vdW": [-0.9, 2.9, 5.4], "spread": [3.5, 2.7, 2.3]}}}, "fastest_reaction_by_r²SCAN+rVV10_at_250_C": {"equation": "HfCp₂Cl₂ → Hf(C₅H₅)₂Cl* + Cl*", "doubts": ["Some of these results are doubtful; see the notes after them."], "sort": "scission of its Hf–Cl bond", "reaction_energy_eV": {"r²SCAN+rVV10": -2.15, "rev-vdW-DF2": -1.8, "optB88-vdW": -1.72, "spread": "0.43 eV (20%)"}, "vibrations": "estimated", "notes_on_the_results": {"doubts": ["No barrier was found on the path to its product, so its rate is an upper limit.", "That nothing hinders its way from the gas is the learned potential's finding alone."]}}}, "SiO₂": {"note": "These take the layer as given, though r²SCAN+rVV10 doesn't show it to stay at 350 °C.", "cell": "1.45 nm², with 137 atoms in the slab and its layer, 1×1 k-points and a cutoff of 540 eV", "whole_molecule": {"held_by": "no bond or hydrogen bond, going by distances", "shortest_distances_Å": {"its H to the face's O": 2.35}, "height_of_its_Hf_above_the_undisturbed_layer's_highest_heavy_atom_Å": 1.0, "bader_charge_of_the_bound_molecule_e": 0.01, "binding_energy_eV": {"r²SCAN+rVV10": -0.85, "rev-vdW-DF2": -0.76, "optB88-vdW": -1.11, "HSE06-D3(BJ)": -0.95, "ωB97M-V": -0.99, "spread": "0.35 eV (41%)"}, "vibrations": "estimated", "desorption": {"log10_prefactor_per_second_at_250_C": 17.6, "log10_rate_constant_per_second": {"r²SCAN+rVV10": [8.9, 10.6, 11.7], "rev-vdW-DF2": [9.9, 11.4, 12.4], "optB88-vdW": [5.7, 8.0, 9.6], "HSE06-D3(BJ)": [7.6, 9.6, 10.8], "ωB97M-V": [7.2, 9.2, 10.6], "spread": [4.2, 3.4, 2.8]}}}, "fastest_reaction_by_r²SCAN+rVV10_at_250_C": {"equation": "O–H* + HfCp₂Cl₂ → O–Hf(C₅H₅)₂Cl* + HCl", "sort": "exchange of its Cl with the face's O–H", "lengths_at_its_top_Å": {"O–H, parting": 1.28, "H–Cl, forming": 1.5, "Hf–O, forming": 2.2}, "reaction_energy_with_the_by_product_in_the_gas_eV": {"r²SCAN+rVV10": 1.01, "rev-vdW-DF2": 1.04, "optB88-vdW": 0.74, "HSE06-D3(BJ)": 0.95, "ωB97M-V": 0.82, "spread": "0.30 eV (30%)"}, "desorption_barrier_of_the_by_product_eV": {"r²SCAN+rVV10": 0.38, "rev-vdW-DF2": 0.31, "optB88-vdW": 0.41, "HSE06-D3(BJ)": 0.34, "ωB97M-V": 0.38, "spread": "0.10 eV (26%)"}, "vibrations": "calculated and estimated", "log10_prefactor_per_second_at_250_C": 11.7}, "other_reactions": [{"equation": "O–H* + HfCp₂Cl₂ → O–Hf(C₅H₅)Cl₂* + CpH", "doubts": ["Some of these results are doubtful; see the notes after them."], "r²SCAN+rVV10": {"reaction_energy_with_the_by_product_in_the_gas_eV": -0.17}, "notes_on_the_results": {"doubts": ["Its product is a lower form that another search met, perhaps at another place, and no path to that form was searched."]}}, {"equation": "O–[C₃H₉Si]* + HfCp₂Cl₂ → O–Hf(C₅H₅)₂Cl* + [C₃H₉Si]Cl, where the inhibitor's group is in square brackets", "doubts": ["Its way in between the inhibitors wasn't followed all the way from the gas, and may have a higher point."], "r²SCAN+rVV10": {"reaction_energy_with_the_by_product_in_the_gas_eV": -0.16}}]}}, "comparison": {"about": "These are calculated steps on ideal slabs, and no forecast of whether or where a film grows, even where the methods agree. A rule that we built on such steps called 22 of 50 published cases of selective deposition rightly (44%), where always saying “no selectivity” gets 25. What follows comes from the same states as the rates above. The precursor's uptake is how often an empty site gains it for at least a second. Where the bound molecule stays that long, every collision is assumed to count, less any that a calculated saddle before that state turns back. Otherwise it's the collisions times the chance of its likeliest reaction that leaves its central atom there. It has a range where a product can fall back or carry that atom off, or where the whole molecule, if it ignored its neighbours, would fill most sites but leaves within a second, as the further step that uses that state up takes a second or no time. Where r²SCAN+rVV10 has a by-product leave within that second, its calculated exit is the further step, and gives no range. By our own criterion the inhibitor stays where a lone molecule takes the layer's form within 100 s at 100 Pa, and then can't return to the gas within a second. A form that loses an H to a metal, or an acidic one to a bare metallic nitride's N or a metal's adsorbed O (whose hop to the metal is assumed), stays instead unless it's over 0.2 eV uphill in free energy, with that H adsorbed or gone as H₂ at 0.1 Pa, and always where we lack the H's energy. The layer is then taken to be complete, unless heat removes one of its molecules, or takes one over the top of a scission on a metal (other than a β hydrogen's), within a second, which may only thin it, and the precursor then has no rate. Nor has it where a form that wouldn't last crosses such a top, or loses one of two fragments other than H, sooner than it returns to the gas. Otherwise, where no form stays the surface is taken to be clean, though a few molecules may still break there, and where only another form does, whose layer wasn't calculated, the precursor has no rate. A layer is full by our own cut-off on what a further molecule gains, and a missing molecule's site is as it was before the inhibitor came. Further bonds, cross-links and reactions of a molecule's leftover ligands are left out, and only a few sorts of loss were searched. A form that has given off a by-product is assumed not to return, though on a hydroxylated oxide it might, by taking a neighbouring OH's proton.", "the_inhibitor's_fate": {"W(110)": {"note": "These leave out a possible way of decomposing, which wasn't searched.", "r²SCAN+rVV10": ["thins or decomposes", "thins or decomposes", "thins or decomposes"], "rev-vdW-DF2": ["thins or decomposes", "thins or decomposes", "thins or decomposes"], "optB88-vdW": ["thins or decomposes", "thins or decomposes", "thins or decomposes"]}, "SiO₂": {"r²SCAN+rVV10": ["stays", "stays", "is thinned by heat"], "rev-vdW-DF2": ["stays", "stays", "is thinned by heat"], "optB88-vdW": ["stays", "stays", "is thinned by heat"], "HSE06-D3(BJ)": ["stays", "stays", "is thinned by heat"], "ωB97M-V": ["stays", "stays", "is thinned by heat"]}}, "log10_of_the_precursor's_uptake_on_W(110)_over_that_on_SiO₂": {"without the inhibitor": {"r²SCAN+rVV10": ["0.0 to 2.0", 3.0, 3.6], "rev-vdW-DF2": [3.9, 4.5, 4.9], "optB88-vdW": ["0.0 to 1.1", 2.2, 3.0], "spread": [3.9, 2.3, 1.9]}}, "at_250_C": {"the inhibitor": "By r²SCAN+rVV10, on W(110) the inhibitor thins or decomposes, and on SiO₂ it stays. On W(110) heat breaks up a better-held molecule of the layer in very roughly 10^-11 s (C₅H₁₄NSi* → CH₂* + C₄H₁₂NSi*, -0.3 eV), though its fragments may rejoin. What that leaves can differ from the calculated gap. On W(110) H₂O removes a better-held molecule of the layer in about 10^1 s (C₅H₁₄NSi* + H₂O → SiMe₃(NMe₂) + OH*, +0.4 eV), which may only thin it, as it's crowded. What that leaves can differ from the calculated gap. On SiO₂ the inhibitor's own barrier is rough, as its top is no saddle. On SiO₂ heat removes a better-held molecule of the layer in very roughly 10^1 s (C₃H₉OSi* + H* → C₃H₁₀OSi, +2.2 eV), but that uses up the acidic H, and so only thins it. What that leaves can differ from the calculated gap. On SiO₂ one more molecule would still lower the free energy, by about 0.5 eV. On SiO₂ our full layer is denser than most measured trimethylsilyl layers on silica, so a real one may block far less.", "without the inhibitor": "By r²SCAN+rVV10, on W(110) the precursor binds by 2.3 eV and stays, and is assumed to be taken up at every collision, which is an upper limit, as any barrier on its way in is left out. On W(110) its bound state already has a bond far longer than in the gas, and so is partly reacted. On SiO₂ the precursor is taken up by reacting (O–H* + HfCp₂Cl₂ → O–Hf(C₅H₅)₂Cl* + HCl), at about 10^1 s⁻¹. On SiO₂ that reaction may have an easier way than the one that is given, so the rate may be too low. Its calculated uptake is at least tenfold faster on W(110) by all 3 methods. It's over 1 s⁻¹ on both by r²SCAN+rVV10 and optB88-vdW."}}, "run_times": {"about": "Measured hours of all the calculations that this pair draws on, most of which other records share. A card is a GPU.", "programs": ["dft", "dft", "PET-MAD-S 1.6.0", "simple-dftd3 1.7"], "r²SCAN+rVV10": {"core_hours": 1612.49, "card_hours": 0.45}, "rev-vdW-DF2": {"core_hours": 144.8}, "optB88-vdW": {"core_hours": 140.46}, "HSE06-D3(BJ)": {"core_hours": 4.04, "card_hours": 0.26}, "ωB97M-V": {"core_hours": 14.86, "card_hours": 0.56}, "searches, and other runs": {"core_hours": 561.63, "card_hours": 0.3}}}